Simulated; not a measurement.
{"material": "amorphous SiO₂/largely crystalline HfO₂ with an oxide layer of 75% Ga and 25% Eu", "family": "dipole layers between amorphous silica and largely crystalline hafnia", "design": {"dopant": "Eu", "codopant": "Ga", "share": 75}, "added_cations_1e14_per_cm2": {"Eu": 1.81, "Ga": 5.44}, "method": "Learned potentials made this structure. NEP89 quenched the two films, and PET-MAD relaxed them, and then, with every mass set to 25 u, melted the middle of the stack at 5000 K, held it at 3200 K for 4.5 ps, cooled it to 1400 K in 9 ps and then to 100 K, and relaxed it. r²SCAN in VASP at 420 eV (PAW, Γ point, dipole correction) then relaxed it for up to 12 steps, towards 0.12 eV/Å. Atoms tagged 0 stayed where the potentials put them, and those tagged 2 moved as one body. A threshold shift is the vacuum step of a blank, which is the same stack with a layer of HfO₂, less this stack's. The learned potential is poor for open 4f shells, so it melted Y in place of Eu, and only the DFT relaxation tells the two apart. There Eu is trivalent, with its 4f electrons held in the core, so their levels are left out of the gap. Our DFT code has no PAW file of Eu, Gd or Yb with 4f in the core, so VASP calculated these cells. The undoped ones are our DFT code's.", "check_against_measurements": "This method missed its check: for six elements, differences between mean shifts were 0.32 V off, where 0.25 was allowed and predicting no change gives 0.44. That supports a large change's direction, and not its size. The other quantities are unchecked. No measured shift was compared for Eu. No measured shift was compared for Ga.", "limits": "There is no silicon channel, gate metal or fixed charge, and the layer was put at the interface by hand. The potentials have no explicit long-range electrostatics. PET-MAD's energies favour large dipoles more than r²SCAN's do, so it probably exaggerates differences between layers. The slab's free faces can set its gap. The melt's height is fixed by an assumed volume for each oxide, which the added thickness mostly repeats.", "note": "This is one small glass. Its step scatters from glass to glass by 0.6 to 1.2 V, depending on the layer, so only the mean of many is a prediction. A state's shares are of its weight inside VASP's PAW spheres, and another division would give other shares.", "zero_of_the_shifts": "The blank only adds HfO₂ to HfO₂, which should shift nothing, yet its vacuum step lies 0.26 ± 0.05 V from that of the stack with no layer, for an unknown cause. So the zero of these shifts is unsure by about that much, and those from the blank were mostly more negative than the measured ones. This layer's mean shift is negative from the blank and positive from the stack with no layer, so the calculation doesn't show which way it moves a threshold.", "threshold_shift_of_all_cells_V": {"mean": -0.096, "standard_error": 0.076, "cells": 128, "mean_from_the_stack_with_no_layer": 0.169}, "r2SCAN": {"vacuum_step_hafnia_less_silica_eV": -1.471, "slab_gap_eV": 4.048, "highest_filled_state_shares": {"Si": 0.0, "O": 0.94, "Hf": 0.04, "Eu": 0.0, "Ga": 0.01}, "lowest_empty_state_shares": {"Si": 0.01, "O": 0.18, "Hf": 0.75, "Eu": 0.02, "Ga": 0.05}, "threshold_shift_V": -0.671, "largest_force_left_eV_per_angstrom": 0.225, "dopants": {"Eu": {"effective_coordination_number": 5.11, "oxygen_bond_angstrom": 2.291, "share_of_its_oxygens_on_Si": 0.33, "share_of_its_oxygens_on_Hf": 0.56}, "Ga": {"effective_coordination_number": 4.06, "oxygen_bond_angstrom": 1.88, "share_of_its_oxygens_on_Si": 0.52, "share_of_its_oxygens_on_Hf": 0.43}}, "Si_O_Si_bridges": 39, "oxygens_on_one_Si": 18, "O_O_bonds": 0}, "structure_from_the_learned_potentials": {"cell_angstrom": [10.5, 10.5, 29.0], "elements": "Si Si O O O Si O Si Si O O Si O O Si O O O O O O Si O O Si Si Si Si O O O Si O O O O Si O Si O O O O O Si O O O Si O O Si O Si O O Si O O O Si O Si O O O O O Si O Si O Hf O Hf O O O O O O O O O Hf Hf Hf Hf O O O O O O O Hf Hf Hf O O O O O Hf Hf O O O O Hf O Hf O O O Hf O Hf Hf O Hf O O Hf O O O O Hf Hf Hf O Hf O O O O O Hf O Hf O O O O O O O O Eu Ga O O Ga Eu Ga O O O O Ga O Ga Ga", "tags": "11010011101110000100101101000010011000100000001101111100010111110011101111111111112121212122211211222122222122221212212212121221212111212111122211111111111111111111", "positions_angstrom": [[8.328, 8.392, 10.547], [5.796, 7.569, 9.637], [6.332, 1.3, 5.295], [0.936, 8.127, 12.077], [5.314, 8.679, 8.502], [4.929, 1.329, 6.149], [7.411, 4.938, 18.403], [6.994, 3.264, 10.123], [10.345, 9.252, 12.587], [9.841, 3.925, 7.022], [7.803, 2.43, 17.886], [0.111, 1.642, 12.999], [3.181, 8.337, 13.83], [1.359, 10.039, 5.542], [8.41, 9.022, 7.489], [3.289, 8.158, 5.722], [5.456, 6.79, 6.518], [9.243, 5.222, 13.468], [3.045, 9.826, 7.735], [9.927, 9.384, 7.06], [4.555, 6.658, 10.126], [8.284, 3.799, 7.484], [2.587, 3.504, 10.816], [10.086, 8.716, 14.111], [10.483, 0.13, 6.187], [5.815, 5.566, 12.779], [7.74, 1.018, 6.069], [6.879, 6.454, 7.213], [4.402, 2.863, 6.229], [0.426, 1.409, 7.057], [0.328, 2.277, 11.54], [3.821, 6.833, 6.501], [3.861, 0.31, 5.458], [3.934, 6.226, 15.284], [8.192, 3.198, 15.21], [8.003, 7.577, 6.884], [0.567, 2.962, 7.448], [3.082, 6.84, 7.979], [0.934, 3.429, 10.575], [7.867, 2.301, 7.056], [8.279, 9.181, 9.081], [9.19, 0.723, 5.316], [6.716, 6.516, 8.832], [3.444, 5.372, 5.874], [4.472, 10.071, 8.508], [1.948, 3.514, 6.874], [0.526, 2.688, 14.169], [4.442, 2.006, 11.67], [2.856, 9.693, 6.104], [9.06, 9.427, 11.602], [8.192, 10.458, 17.635], [3.432, 5.889, 9.206], [6.469, 5.049, 14.17], [6.686, 3.653, 14.911], [8.104, 3.951, 9.076], [0.556, 2.949, 9.066], [3.469, 4.04, 6.824], [9.037, 1.246, 13.42], [7.447, 10.14, 6.851], [7.934, 3.278, 11.476], [2.836, 5.991, 16.468], [5.463, 3.825, 10.215], [4.445, 7.506, 14.42], [6.299, 0.429, 12.312], [3.98, 4.497, 8.329], [5.157, 0.792, 7.682], [0.06, 4.767, 11.048], [6.637, 1.634, 10.063], [4.177, 3.546, 11.252], [7.414, 4.981, 6.788], [5.444, 0.944, 10.973], [9.12, 6.986, 10.752], [7.662, 6.591, 19.49], [9.391, 0.008, 19.939], [7.715, 1.167, 19.534], [1.956, 9.002, 16.016], [3.827, 0.694, 14.537], [5.091, 8.587, 15.459], [7.786, 7.908, 17.995], [5.335, 7.062, 13.174], [4.837, 4.951, 18.981], [9.35, 2.557, 20.012], [2.385, 9.485, 23.696], [5.819, 7.464, 19.924], [2.383, 2.8, 22.171], [0.115, 4.64, 14.656], [5.882, 8.049, 22.176], [9.453, 9.115, 18.483], [4.133, 6.646, 21.69], [2.368, 7.887, 20.013], [9.384, 9.481, 23.701], [7.632, 9.168, 21.884], [2.382, 1.424, 23.643], [9.338, 7.809, 20.095], [1.359, 6.306, 15.793], [4.135, 0.135, 23.268], [1.346, 7.751, 14.357], [9.31, 3.869, 18.21], [2.383, 6.675, 23.646], [0.633, 9.168, 21.881], [0.636, 6.647, 21.69], [5.743, 3.538, 16.186], [0.633, 3.918, 21.878], [5.883, 2.801, 22.171], [7.634, 0.134, 23.269], [2.381, 4.233, 23.697], [7.632, 6.648, 21.69], [3.244, 7.092, 17.672], [4.132, 1.397, 21.687], [7.634, 5.384, 23.27], [0.636, 1.396, 21.685], [9.383, 2.8, 22.17], [0.526, 10.382, 17.953], [5.884, 4.229, 23.7], [6.014, 2.492, 20.001], [4.133, 5.384, 23.272], [7.634, 1.396, 21.686], [2.167, 9.081, 18.1], [0.634, 5.384, 23.269], [9.384, 6.671, 23.644], [0.666, 1.273, 19.556], [4.134, 3.919, 21.883], [9.588, 5.359, 19.517], [9.383, 8.05, 22.175], [3.972, 9.996, 17.523], [4.136, 9.171, 21.88], [9.383, 1.42, 23.639], [9.958, 4.608, 16.539], [2.384, 8.051, 22.174], [4.18, 1.032, 19.529], [0.634, 0.135, 23.267], [2.21, 5.243, 19.521], [3.984, 6.529, 19.571], [0.684, 2.808, 18.214], [5.883, 9.478, 23.705], [5.981, 0.05, 19.23], [9.384, 4.231, 23.698], [2.396, 2.501, 20.093], [5.874, 3.533, 18.142], [6.229, 2.518, 13.761], [0.688, 6.512, 19.643], [5.884, 1.419, 23.638], [7.634, 3.919, 21.881], [5.88, 6.67, 23.646], [1.331, 5.903, 13.354], [6.912, 5.622, 11.627], [2.416, 0.024, 19.596], [0.499, 7.789, 18.104], [2.139, 5.916, 10.128], [6.22, 9.431, 17.255], [1.08, 6.323, 11.535], [6.731, 0.309, 15.449], [4.056, 2.428, 18.166], [3.545, 9.809, 15.595], [8.606, 1.222, 15.821], [7.579, 1.894, 12.599], [0.703, 0.135, 12.834], [4.483, 4.649, 12.4], [4.5, 10.481, 10.089], [6.697, 8.271, 10.791], [2.464, 3.602, 18.5], [2.776, 4.478, 16.923], [5.532, 0.813, 14.144], [8.733, 5.387, 11.725]]}, "structure_after_r2SCAN": {"cell_angstrom": [10.5, 10.5, 29.0], "elements": "Si Si O O O Si O Si Si O O Si O O Si O O O O O O Si O O Si Si Si Si O O O Si O O O O Si O Si O O O O O Si O O O Si O O Si O Si O O Si O O O Si O Si O O O O O Si O Si O Hf O Hf O O O O O O O O O Hf Hf Hf Hf O O O O O O O Hf Hf Hf O O O O O Hf Hf O O O O Hf O Hf O O O Hf O Hf Hf O Hf O O Hf O O O O Hf Hf Hf O Hf O O O O O Hf O Hf O O O O O O O O Eu Ga O O Ga Eu Ga O O O O Ga O Ga Ga", "tags": "11010011101110000100101101000010011000100000001101111100010111110011101111111111112121212122211211222122222122221212212212121221212111212111122211111111111111111111", "positions_angstrom": [[8.342, 8.374, 10.546], [5.789, 7.559, 9.638], [6.332, 1.3, 5.295], [0.949, 8.127, 11.998], [5.314, 8.679, 8.502], [4.929, 1.329, 6.149], [7.364, 4.557, 18.214], [7.014, 3.237, 10.123], [10.385, 9.256, 12.532], [9.841, 3.925, 7.022], [7.72, 2.025, 17.789], [0.222, 1.609, 12.973], [3.192, 8.051, 13.619], [1.359, 10.039, 5.542], [8.41, 9.022, 7.489], [3.289, 8.158, 5.722], [5.456, 6.79, 6.518], [9.285, 4.989, 13.489], [3.045, 9.826, 7.735], [9.927, 9.384, 7.06], [4.545, 6.647, 10.126], [8.284, 3.799, 7.484], [2.629, 3.48, 10.826], [10.111, 8.701, 14.049], [10.483, 0.13, 6.187], [5.945, 5.402, 12.812], [7.74, 1.018, 6.069], [6.879, 6.454, 7.213], [4.402, 2.863, 6.229], [0.426, 1.409, 7.057], [0.39, 2.252, 11.518], [3.821, 6.833, 6.501], [3.861, 0.31, 5.458], [3.996, 5.985, 15.149], [8.291, 3.025, 15.505], [8.003, 7.577, 6.884], [0.567, 2.962, 7.448], [3.082, 6.84, 7.979], [0.973, 3.416, 10.561], [7.867, 2.301, 7.056], [8.279, 9.181, 9.081], [9.19, 0.723, 5.316], [6.716, 6.516, 8.832], [3.444, 5.372, 5.874], [4.472, 10.071, 8.508], [1.948, 3.514, 6.874], [0.691, 2.628, 14.135], [4.498, 1.958, 11.716], [2.856, 9.693, 6.104], [9.083, 9.448, 11.567], [8.164, 10.063, 17.577], [3.434, 5.876, 9.194], [6.627, 4.811, 14.16], [6.824, 3.429, 14.943], [8.104, 3.951, 9.076], [0.556, 2.949, 9.066], [3.469, 4.04, 6.824], [9.149, 1.207, 13.386], [7.447, 10.14, 6.851], [7.993, 3.168, 11.444], [2.874, 5.741, 16.304], [5.468, 3.77, 10.203], [4.448, 7.31, 14.31], [6.332, 0.289, 12.237], [3.98, 4.497, 8.329], [5.157, 0.792, 7.682], [0.046, 4.73, 10.991], [6.646, 1.592, 10.052], [4.213, 3.492, 11.272], [7.414, 4.981, 6.788], [5.453, 0.895, 10.957], [9.15, 6.971, 10.802], [7.644, 6.172, 19.33], [9.358, -0.395, 19.836], [7.678, 0.771, 19.401], [1.998, 8.826, 15.896], [3.9, 0.544, 14.464], [4.99, 8.407, 15.379], [7.824, 7.48, 17.856], [5.527, 6.914, 13.206], [4.806, 4.592, 18.81], [9.317, 2.165, 19.827], [2.339, 9.06, 23.512], [5.794, 7.082, 19.732], [2.336, 2.376, 21.986], [0.234, 4.545, 14.64], [5.836, 7.625, 21.992], [9.434, 8.725, 18.386], [4.087, 6.221, 21.506], [2.322, 7.478, 19.852], [9.338, 9.056, 23.516], [7.586, 8.743, 21.699], [2.336, 1.0, 23.458], [9.313, 7.38, 19.939], [1.433, 6.183, 15.632], [4.089, -0.29, 23.083], [1.367, 7.662, 14.228], [9.234, 3.542, 17.934], [2.337, 6.25, 23.461], [0.587, 8.743, 21.696], [0.59, 6.222, 21.505], [5.71, 3.252, 16.072], [0.587, 3.493, 21.693], [5.837, 2.376, 21.986], [7.588, -0.291, 23.084], [2.334, 3.808, 23.513], [7.585, 6.223, 21.505], [3.29, 6.813, 17.528], [4.086, 0.972, 21.502], [7.587, 4.96, 23.085], [0.589, 0.971, 21.5], [9.337, 2.376, 21.986], [0.461, 10.021, 17.817], [5.838, 3.804, 23.515], [5.939, 2.1, 19.844], [4.086, 4.96, 23.087], [7.588, 0.972, 21.502], [2.118, 8.744, 17.993], [0.588, 4.959, 23.084], [9.337, 6.246, 23.459], [0.59, 0.919, 19.39], [4.087, 3.494, 21.698], [9.529, 4.945, 19.336], [9.337, 7.626, 21.99], [3.928, 9.758, 17.505], [4.09, 8.746, 21.695], [9.337, 0.996, 23.455], [10.108, 4.537, 16.529], [2.338, 7.626, 21.989], [4.112, 0.654, 19.335], [0.588, -0.29, 23.082], [2.174, 4.874, 19.298], [3.952, 6.154, 19.409], [0.59, 2.414, 17.974], [5.836, 9.054, 23.52], [5.94, -0.329, 19.154], [9.338, 3.806, 23.513], [2.312, 2.127, 19.89], [5.832, 3.151, 18.02], [6.499, 2.268, 13.79], [0.632, 6.092, 19.46], [5.838, 0.994, 23.453], [7.588, 3.494, 21.696], [5.834, 6.245, 23.461], [1.268, 5.854, 13.237], [6.986, 5.475, 11.6], [2.34, -0.351, 19.474], [0.496, 7.437, 17.977], [2.114, 5.846, 10.074], [6.209, 8.983, 17.209], [1.024, 6.33, 11.433], [6.767, -0.039, 15.382], [3.996, 2.086, 17.987], [3.574, 9.714, 15.589], [8.671, 0.856, 15.772], [7.689, 1.683, 12.444], [0.799, 0.099, 12.787], [4.571, 4.552, 12.441], [4.466, 10.476, 10.082], [6.714, 8.23, 10.794], [2.386, 3.24, 18.257], [2.699, 4.212, 16.701], [5.629, 0.619, 14.099], [8.803, 5.268, 11.738]]}, "run_times": ["melt and quench of 2 cells with the learned potential PET-MAD, 64 runs (164 atoms): 3,142 to 5,667 s each on 4 vCPUs (AMD EPYC).", "r²SCAN relaxation in VASP, 128 runs (164 atoms): 1,102 to 7,473 s each on 16 vCPUs (AMD EPYC, Intel Xeon).", "HSE06 single point in VASP, 4 runs (164 atoms): 1,458 to 1,995 s each on 16 vCPUs (AMD EPYC, Intel Xeon)."]}